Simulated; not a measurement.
{"formula": "AgSc(SeO4)2", "space_group": "C2/m", "property": "Seebeck coefficient against doping and temperature", "of": {"carriers": "electrons"}, "method": {"name": "Boltzmann equation at a constant relaxation time, on HSE06's bands with spin–orbit coupling, as our own script fitted them to its levels and r²SCAN's", "program": "The DFT code and BoltzTraP2 26.3.1", "known_error": "In our only tests with gaps over 1 eV in r²SCAN, on three oxides and TiCoSb, whose gaps reach 2.2 eV, it fell short of all 14 measured coefficients, typically by a third."}, "notes": ["BoltzTraP2 interpolated the bands from 217 k-points that symmetry leaves distinct, and misses further points near the edges by about 1 meV.", "Each mass is that of one parabolic band with as many electrons and the same conductivity or Seebeck coefficient.", "The values without an axis are for grains of all orientations side by side. In so low a symmetry the axes are the conductivity's principal ones, which are found anew at each doping and temperature.", "While one sign of carrier conducts, the coefficient depends on how the relaxation time changes with energy, and not on its length. The second set of values has scattering in proportion to the density of states, which in doped crystals missed measurements by more, nearly always falling short, and sometimes had the wrong sign.", "Doping only moves the Fermi level in the static crystal's bands, which is crude at 10²¹ per cm³. Phonon drag and polarons are left out, and whether the crystal can be so doped or so heated isn't calculated.", "The remaining notes are on the crystal's structure and ground state.", "r²SCAN puts Cu's and Ag's filled d levels too high, so such a compound's gap is typically 0.8 to 1.5 eV too narrow, and can close."], "structure": {"cell": {"a": 8.59, "b": 5.611, "c": 7.308, "beta": 91.4}, "sites": [["Ag", "2a", 0, 0, 0], ["Sc", "2c", 0, 0, 0.5], ["Se", "4i", 0.3531, 0, 0.2694], ["O", "4i", 0.233, 0, 0.4414], ["O", "4i", 0.2693, 0, 0.0695], ["O", "8j", 0.0337, 0.2614, 0.7061]], "relaxed_in": "r²SCAN", "starting_structure": "a calculated one, made by putting other elements into a structure from the Materials Project or the Crystallography Open Database and relaxing it with the learned potential PET-OMat"}, "values": {"net_doping_per_cm3": [1e+18, 1e+19, 1e+20, 1e+21], "seebeck_coefficient_microvolt_per_K": {"300 K": [-412, -221, -78, -42], "600 K": [-518, -324, -160, -75], "900 K": [-600, -404, -225, -99]}, "seebeck_coefficient_with_scattering_by_density_of_states_microvolt_per_K": {"300 K": [-360, -174, -34, -6], "600 K": [-446, -251, -74, -14], "900 K": [-503, -306, -121, -23]}, "seebeck_coefficient_by_axis_microvolt_per_K": {"best conducting": {"300 K": [-413, -222, -81, -50], "600 K": [-527, -333, -172, -87], "900 K": [-618, -422, -244, -114]}, "second": {"300 K": [-412, -220, -76, -40], "600 K": [-515, -320, -154, -69], "900 K": [-592, -395, -216, -88]}, "third": {"300 K": [-411, -219, -74, -24], "600 K": [-509, -314, -144, -47], "900 K": [-578, -381, -200, -68]}}, "conductivity_over_relaxation_time_1e18_per_ohm_m_s": {"300 K": [0.052, 0.52, 4.8, 31], "600 K": [0.048, 0.48, 4.4, 30], "900 K": [0.042, 0.41, 3.9, 28]}, "conductivity_over_relaxation_time_by_axis_1e18_per_ohm_m_s": {"best conducting": {"300 K": [0.064, 0.63, 6.0, 49], "600 K": [0.06, 0.6, 5.7, 48], "900 K": [0.056, 0.56, 5.4, 46]}, "second": {"300 K": [0.052, 0.51, 4.7, 27], "600 K": [0.047, 0.46, 4.2, 26], "900 K": [0.04, 0.39, 3.6, 24]}, "third": {"300 K": [0.042, 0.41, 3.7, 17], "600 K": [0.037, 0.37, 3.2, 16], "900 K": [0.03, 0.3, 2.6, 14]}}, "fermi_level_above_the_conduction_band_bottom_eV": {"300 K": [-0.06, 0.01, 0.14, 0.37], "600 K": [-0.18, -0.05, 0.11, 0.36], "900 K": [-0.33, -0.15, 0.05, 0.34]}, "conductivity_mass_in_electron_masses": {"300 K": [0.54, 0.54, 0.58, 0.9], "600 K": [0.59, 0.59, 0.64, 0.94], "900 K": [0.68, 0.68, 0.73, 1.0]}, "seebeck_mass_in_electron_masses": {"300 K": [0.53, 0.53, 0.58, 1.4], "600 K": [0.61, 0.62, 0.72, 1.3], "900 K": [0.76, 0.77, 0.86, 1.2]}, "highest_power_factor_over_relaxation_time_1e10_W_per_m_K2_s": {"300 K": 5.6, "600 K": 18, "900 K": 29}, "doping_at_that_power_factor_per_cm3": {"300 K": 7e+20, "600 K": 7e+20, "900 K": 6e+20}, "seebeck_coefficient_at_that_power_factor_microvolt_per_K": {"300 K": -47, "600 K": -89, "900 K": -125}, "with_a_coefficient_of_at_least_100_microvolt_per_K": {"highest_power_factor_over_relaxation_time_1e10_W_per_m_K2_s": {"300 K": 3.1, "600 K": 17}, "doping_at_that_power_factor_per_cm3": {"300 K": 4e+19, "600 K": 5e+20}, "seebeck_coefficient_at_that_power_factor_microvolt_per_K": {"300 K": -128, "600 K": -101}}, "gap_of_these_bands_eV": 3.93}, "ground_state": {"method": "r²SCAN", "program": "dft", "energy_above_hull_meV_per_atom": 12, "magnetic_order": "none"}, "notes_on_the_results": {"notes": ["The bands are r²SCAN's, corrected by a fit to HSE06's own levels at 42 k-points. Near the edges the fit misses a point that is left out of it by about 2 meV, on average.", "The bands have a gap of 3.93 eV, against a gap of 2.55 eV in r²SCAN with spin–orbit coupling.", "Within 0.3 eV of their bottom, the conduction bands have minima at Γ (one valley) and at the zone-boundary point k = (1, 0, −0.5) (one valley, 0.21 eV higher). Here k is in the reciprocal axes of the conventional cell. Valleys with a barrier of under 15 meV between them count as one.", "The highest power factor is sought among the dopings of 10¹⁷ to 10²¹ per cm³ that give the coefficient the carriers' own sign, and leave the Fermi level within 0.5 eV of the gap. At 300 and 600 K its coefficient is under 100 μV/K in size, so the carriers' own conduction of heat would leave a poor thermoelectric."]}, "run_times": {"this_property": ["r²SCAN+SOC single point with band energies, 6 runs (12 atoms, 48 k-points): from 9 s (bands at 11 k-points) to 17 s (bands at 71 k-points) on 16 vCPUs (AMD EPYC), summing to 85 s.", "Gaussian-process model of a hybrid's correction to the bands, 3 runs: 1 s each on 4 vCPUs (AMD EPYC), summing to 3 s.", "HSE06+SOC single point with band energies, 2 runs (12 atoms, 24 k-points, light settings): 58 s (bands at 13 k-points) and 80 s (bands at 18 k-points) on 16 vCPUs (AMD EPYC).", "BoltzTraP2, band interpolation and Boltzmann transport (12 atoms, 5 bands, 217 irreducible k-points): 5 s on 4 vCPUs (AMD EPYC).", "BoltzTraP2, band interpolation and search for valleys (12 atoms, 5 bands, 217 irreducible k-points): 3 s on 4 vCPUs (AMD EPYC).", "Together these used 60 vCPU-minutes."]}}